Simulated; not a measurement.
{"formula": "Zr5Si2Sb", "space_group": "I4/mcm", "property": "optical response and colour of a metal", "method": {"name": "r²SCAN", "program": "dft", "known_error": "In our tests on 21 metals, its reflectance near 633 nm missed the measured one by 4 percentage points in the median, but by 19 to 28 in copper, TiN and AuAl₂, and in an earlier test by 38 in VN."}, "notes": ["The spectrum is that of independent particles, without local fields or spin–orbit coupling. The free electrons' damping isn't calculated, but taken as 0.1 eV. The transitions between bands are smeared by 0.1 eV, and their lifetimes, which would smooth peaks and dips, are left out.", "A reflectance is a flat surface's at normal incidence, and the colour is that of its mirror reflection in daylight. They and ε are means over polarisations. The film is free-standing and has that mean ε, and the sunlight is AM1.5G. The sphere is far smaller than the wavelength, and a value for a range is a mean over photon energy.", "The lowest plasmon is taken as the first energy at which ε₁ rises through zero with an ε₂ under 2, or under 5 if that zero is sharp. The strongest peak of energy loss can lie far higher. Over 8 eV ε₁ often grazes zero, so the plasmon can be many eV wide, and another zero could have counted. Its energy hasn't been tested against measurement."], "values": {"unscreened_plasma_energy_of_free_electrons_eV": 2.45, "least_unscreened_plasma_energy_over_polarisations_eV": 2.31, "polarisation_of_plasmon_and_onset": "along c", "lowest_plasmon_eV": 17.43, "interband_onset_eV": null, "reflectance_percent": {"450 nm": 44, "550 nm": 46, "633 nm": 45, "650 nm": 45}, "permittivity_at_633_nm": {"ε1": 5.1, "ε2": 15}, "interband_ε2": {"0.5 eV": 67, "0.75 eV": 42, "1 eV": 26, "1.25 eV": 19, "1.5 eV": 19, "2 eV": 15, "3 eV": 12, "5 eV": 10}, "colour_CIELAB": {"L*": 73, "a*": -1, "b*": 2, "C*": 3}, "sunlight_absorbed_by_an_opaque_piece_percent": 49, "daylight_through_a_10_nm_film_percent": 28, "width_of_hyperbolic_range_eV": 0.0, "absorption_of_a_small_sphere_in_water_um2_per_um3": {"400 to 700 nm": 15, "700 to 1350 nm": 6.6}, "mean_interband_ε2_from_800_to_2500_nm": 32}, "structure": {"cell": {"a": 7.069, "c": 12.949}, "sites": [["Zr", "4c", 0, 0, 0], ["Zr", "16l", 0.166, 0.666, 0.1403], ["Si", "8h", 0.3718, 0.8718, 0], ["Sb", "4a", 0, 0, 0.25]], "relaxed_in": "r²SCAN", "starting_structure": "a calculated one from the Alexandria database"}, "ground_state": {"method": "r²SCAN", "program": "dft", "energy_above_hull_meV_per_atom": 0, "magnetic_order": "none"}, "notes_on_the_results": {"notes": ["The free electrons' plasma energy is 2.45 eV (2.3 across c and 2.7 along c). The plasmon is given for light polarised along c, where the crystal conducts best. That polarisation's ε₁ first rises through zero at 1.15 eV, but with an ε₂ of 17 that is too damped to count as a plasmon. The lowest zero that is sharp, or has little loss, is the plasmon at 17.43 eV.", "For light polarised along c, the ε₂ of the transitions between bands is already over 1 at 0.3 eV, the lowest energy that is looked at, so no onset is given. A clear window, in which it stays under 1 just above the plasmon, is looked for only where the plasmon lies under 5 eV.", "At 633 nm, depending on the polarisation, it reflects 46% across c and 43% along c, a contrast of 3 points.", "The absorption of a small sphere of it in water has no strong, clear peak between 0.5 and 5 eV, but rises to 44 μm² per μm³ by 5 eV. The sphere's plasmon needs ε₁ near −3.5 and a small ε₂.", "From 5.92 eV to 6.38 eV, ε₁ is negative for one polarisation and positive for another, and that is the widest of several such stretches. But to count as hyperbolic it has to be larger in size than ε₂ in both, and no such range is 0.05 eV wide. Within that stretch it comes nearest at 6.24 eV, where ε is 1.2 + 10i across c and −1.4 + 10i along c."]}, "run_times": {"this_property": ["r²SCAN single point with independent-particle optics (16 atoms, 200 k-points, 100-point k-mesh for the optics, 227 bands, k·p interpolation between the k-points): 2.1 min on 4 vCPUs (AMD EPYC)."]}}